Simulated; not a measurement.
{"formula": "RbFeF4", "space_group": "P4/mbm", "property": "relaxed structure and formation energy", "method": {"name": "r²SCAN+U (U = 2.5 eV on Fe)", "program": "dft", "known_error": "On oxides and halides with a U in our tests, it missed measured formation enthalpies by 0.03 eV per atom and volumes by 1% on average. Its competing phases and elements may have used one too. Put on one zero, their energies agreed within 0.13 meV per atom in nine of ten, but about one magnetic run in fifty ended in another state."}, "notes": ["The hull is built from a list of measured and predicted phases of these elements, in the same method. Most of those were relaxed by a learned potential and then loosely by DFT, which in a few left the potential's cell as it was.", "The energies of the metals with a U, and of O₂, F₂ and Cl₂, each have a shift that is fitted to measured formation enthalpies.", "In our tests on fluorides of Cr and Co, the method favoured the metal's higher valence by about 0.2 eV per metal atom, which bears on the energy above the hull.", "A label such as F1 counts that element's sites, in the structure's order.", "The formation energy is relative to bcc Rb, Fe's fitted energy and F₂'s fitted energy.", "A real form can lie above another if it is made at high pressure or temperature. DFT can also misrank two forms, as r²SCAN puts rutile above anatase, and hcp Co above bcc.", "Its gap is called direct or indirect in the zone of the magnetic cell, which is twice as large as the crystal's primitive cell and folds its bands.", "In our tests on five chlorides and bromides, the gap in r²SCAN with a U was up to 1.5 eV too narrow. We have tested no fluoride, whose gap may be several eV too narrow.", "r²SCAN+U can choose the wrong magnetic order, or give one to a crystal that really has none."], "caution": "Some of these results are doubtful; see the notes after them.", "values": {"formation_energy_eV_per_atom": -2.829, "energy_above_hull_meV_per_atom": 7, "band_gap_eV": 3.61, "gap_is_direct": true, "least_direct_gap_eV": 3.61, "density_g_per_cm3": 3.89, "volume_Å3_per_atom": 15.44, "magnetic_order": "antiferromagnetic", "kind_of_order_is_decided_in_this_method": true, "net_moment_μB_per_formula_unit": 0.0, "dimensions_of_bonding": 3, "is_polar": false, "nearest_neighbours_Å": {"Fe–F": 1.89, "Rb–F": 2.99}, "neighbours": {"Rb": "12 F (8 at 2.99 and 4 at 3.52 Å) [4 more F at 4.00 Å]", "Fe": "6 F (2 at 1.89 and 4 at 1.96 Å) [FeF₆ octahedron]", "F1": "1 Fe at 1.89 Å and 4 Rb at 2.99 Å", "F2": "2 Fe at 1.96 Å (152° apart) and 2 Rb at 3.52 Å"}, "shortest_distances_of_other_pairs_Å": {"Rb–Rb": 3.79, "Fe–Fe": 3.79}, "lowest_mixture_of_other_formulas": [{"formula": "Rb2FeF5", "space_group": "Pnma", "share_of_atoms": 0.667, "formation_energy_eV_per_atom": -2.917, "structure_is_from": "the Materials Project"}, {"formula": "FeF3", "space_group": "R-3c", "share_of_atoms": 0.333, "formation_energy_eV_per_atom": -2.638, "structure_is_from": "the Materials Project"}], "energy_above_that_mixture_meV_per_atom": -5}, "measured": ["Measured on RbFeF4 (Pbcm): volume 15.10 Å³/atom (diffraction).", "Measured on RbFeF4 (Pbcm): volume 15.30 Å³/atom (diffraction)."], "structure": {"cell": {"a": 5.363, "c": 6.443}, "sites": [["Rb", "2c", 0, 0.5, 0.5], ["Fe", "2a", 0, 0, 0], ["F", "4e", 0, 0, 0.2934], ["F", "4g", 0.1868, 0.6868, 0]], "relaxed_in": "r²SCAN+U (U = 2.5 eV on Fe)", "before_relaxation": {"source": "a calculated one from the Materials Project", "space_group": "P4/mbm", "cell": {"a": 5.351, "c": 6.427}, "sites": [["Rb", "2c", 0, 0.5, 0.5], ["Fe", "2a", 0, 0, 0], ["F", "4e", 0, 0, 0.2938], ["F", "4g", 0.1832, 0.6832, 0]]}}, "notes_on_the_results": {"notes": ["A learned potential took the relaxation's first steps, and DFT finished it. Its relaxation looked for no distortion of lower symmetry, except any that an order of spins or orbitals brings. A separate calculation of its harmonic phonons, in the same method, gave an imaginary mode. That may mean that the crystal would distort at 0 K, but in a metal or a magnet it can also be only an error of that calculation. These values are for the structure as given.", "Through its 6 F, Fe shares corners with 4 Fe (Fe–F–Fe 152°). That count leaves out Rb.", "The crystal lies 7 meV per atom above another structure of this formula, a measured one (COD 1000439) in space group Pbcm. That structure has a formation energy of −2.836 eV per atom and 15.3 Å³ per atom, and is listed with 24 atoms in its primitive cell. On its own mesh of k-points, that structure's gap is 3.5 eV in r²SCAN+U (a full calculation may find another magnetic order, and a gap that differs by about 1 eV).", "The relaxed crystal is itself among the listed phases, one from the Materials Project, and the Materials Project or the COD lists a sample in its space group.", "Occupations of the d shells' natural orbitals, out of 1 for each spin, with U = 2.5 eV on Fe: Fe, majority 0.99 × 5 and minority 0.23, 0.18, 0.09 × 2, 0.07."]}, "run_times": {"relaxation_and_ground_state": ["r²SCAN+U single point, 12 runs (spin-polarised): from 6 s (12 atoms, 54 k-points) to 20 s (24 atoms, 32 k-points, light settings) on 4 vCPUs, summing to 2.4 min.", "r²SCAN+U single point (24 atoms, 100 k-points, spin-polarised): 10 s on 16 vCPUs (AMD EPYC).", "r²SCAN+U relaxation (12 atoms, 54 k-points, spin-polarised, 6 steps): 19 s on 4 vCPUs (AMD EPYC).", "r²SCAN+U relaxation (24 atoms, 32 k-points, spin-polarised, 6 steps): 11 s on 16 vCPUs (AMD EPYC).", "r²SCAN+U single point (12 atoms, 54 k-points, light settings): 7 s on 4 vCPUs (AMD EPYC).", "r²SCAN+U single point with band energies, 2 runs (24 atoms, 100 k-points, spin-polarised): 9 s (bands at 4 k-points) and 16 s (bands at 28 k-points) on 16 vCPUs (AMD EPYC).", "Together these used 24 vCPU-minutes."]}}